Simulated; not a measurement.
{"formula": "Ba2As6O11", "space_group": "P1", "property": "Pockels effect", "method": {"name": "r²SCAN perturbation theory for χ⁽²⁾, the Raman tensors, the Born charges and the vibrations at Γ, in a clamped cell at 0 K and at low optical frequency", "program": "The DFT code, with our own scripts for combining those by Veithen, Gonze and Ghosez's formula", "known_error": "In our tests on ten bulk crystals with gaps over 1.5 eV in r²SCAN, a main entry was typically 16% from the measured one and 0.6 to 1.3 times it, but three or four times off against films of AlN and GaN, and other entries were rougher."}, "notes": ["r is in Voigt's notation, with x along a and y in the plane of a and b. Symmetry gives the entries that aren't listed, and all change sign in the inverted crystal.", "Each largest value is over all polarisations of the light and directions of the field. The field's sense, which isn't given, is the one that makes r positive, and its parts' signs follow that.", "A field E changes the refractive index n by −n³rE/2.", "The electrons' and the ions' parts are given for the six largest entries only.", "The remaining notes are on the crystal's structure and ground state.", "The gap in r²SCAN is typically 20 to 30% too narrow, by our tests."], "values": {"largest_r_pm_per_V": 7.51, "largest_n3r_pm_per_V": 49.9, "largest_n3r_over_the_permittivity_along_the_field_pm_per_V": 4.01, "of_the_largest_r": {"light_polarised": "at θ = 52° from z and φ = 97° from x", "field": "at θ = 45° from z and φ = 88° from x", "electrons_part_pm_per_V": 1.0, "ions_part_pm_per_V": 6.51, "clamped_permittivity_along_the_field": 13.3, "vibrations_that_give_most": [{"frequency_cm-1": 40, "part_pm_per_V": 4.63, "kinetic_energy": "39% on O, 32% on Ba and 29% on As"}]}, "of_the_largest_n3r_over_the_permittivity": {"light_polarised": "at θ = 59° from z and φ = 95° from x", "field": "at θ = 26° from z and φ = 111° from x", "refractive_index": 1.889, "r_pm_per_V": 6.85, "electrons_part_pm_per_V": 0.89, "ions_part_pm_per_V": 5.96, "clamped_permittivity_along_the_field": 11.5, "vibrations_that_give_most": [{"frequency_cm-1": 40, "part_pm_per_V": 4.12, "kinetic_energy": "39% on O, 32% on Ba and 29% on As"}]}, "r_pm_per_V": {"r23": -3.59, "r22": -3.06, "r42": -2.51, "r12": -2.39, "r32": -2.39, "r43": -2.31, "r13": -2.29, "r33": -2.23, "r11": 0.65, "r62": 0.61, "r61": 0.45, "r63": 0.37, "r21": -0.34, "r53": -0.25, "r41": 0.07, "r52": -0.03, "r31": 0.01, "r51": 0.01}, "electrons_parts_pm_per_V": {"r23": -0.4, "r22": -0.42, "r42": -0.46, "r12": -0.07, "r32": -0.32, "r43": -0.27}, "ions_parts_pm_per_V": {"r23": -3.19, "r22": -2.64, "r42": -2.05, "r12": -2.32, "r32": -2.07, "r43": -2.04}, "refractive_indices_for_light_polarised": {"at θ = 12° from z and φ = 81° from x": 1.821, "at θ = 84° from z and φ = −40° from x": 1.937, "at θ = 80° from z and φ = −131° from x": 1.974}}, "structure": {"cell": {"a": 5.278, "b": 7.129, "c": 9.105, "alpha": 71.04, "beta": 86.42, "gamma": 82.83}, "sites": [["Ba", "1a", 0, 0, 0], ["Ba", "1a", 0.4692, 0.6168, 0.8624], ["As", "1a", 0.0404, 0.897, 0.5439], ["As", "1a", 0.4887, 0.7026, 0.3467], ["As", "1a", 0.499, 0.1804, 0.2658], ["As", "1a", 0.507, 0.166, 0.7059], ["As", "1a", 0.969, 0.4379, 0.1805], ["As", "1a", 0.9818, 0.4286, 0.6164], ["O", "1a", 0.1142, 0.9579, 0.7], ["O", "1a", 0.2365, 0.71, 0.2395], ["O", "1a", 0.2379, 0.2655, 0.1332], ["O", "1a", 0.2361, 0.3325, 0.7545], ["O", "1a", 0.3532, 0.7672, 0.5164], ["O", "1a", 0.5249, 0.9853, 0.881], ["O", "1a", 0.597, 0.9484, 0.2354], ["O", "1a", 0.7231, 0.3052, 0.1222], ["O", "1a", 0.7378, 0.3207, 0.753], ["O", "1a", 0.9052, 0.6612, 0.6535], ["O", "1a", 0.964, 0.62, 0.0066]], "relaxed_in": "r²SCAN", "starting_structure": "a calculated one from the Alexandria database"}, "ground_state": {"method": "r²SCAN", "program": "dft", "energy_above_hull_meV_per_atom": 0, "magnetic_order": "none"}, "notes_on_the_results": {"notes": ["The electrons' response keeps r²SCAN's own gap, which is about 3.7 eV on its k-mesh, though a mesh can miss the band edges. The cell is clamped, as above its acoustic resonances, so the part that a piezoelectric strain adds is left out.", "An assumed error of 0.06 eV/Å² in the force constants could change the largest r by about 1.72 pm/V.", "The product n³r is largest for about the same light and field as r.", "An assumed error of 0.06 eV/Å² in the force constants could change the r in the largest n³r over the permittivity by about 1.55 pm/V."]}, "run_times": {"this_property": ["r²SCAN DFPT Raman tensors and χ⁽²⁾ with their ground state (19 atoms, 18 k-points, 36-point k-mesh for the density and further k-points of its own for the field's response): 3.2 min on 16 vCPUs (Intel Xeon).", "r²SCAN DFPT Γ-point phonons, permittivity and Born charges with their ground state (19 atoms, 36 k-points, further k-points of its own for the field's response): 1.8 min on 16 vCPUs (Intel Xeon).", "Together these used 81 vCPU-minutes."]}}